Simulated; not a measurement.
{"formula": "YbB12", "space_group": "Fm-3m", "property": "Bader charges", "method": {"name": "r²SCAN, with Bader's analysis of the density", "program": "our DFT code", "known_error": "In our tests on over 100 crystals, our DFT code's and VASP's mean charges of an element differed by 0.01 e in the median, and by about 0.3 e at most, in perchlorates, where our DFT code's match a calculation with all the electrons."}, "notes": ["A Bader charge is not an oxidation state: in a salt it's usually smaller, and in an alloy it also counts how the atoms share the space.", "Our own script averages the atoms' charges, and gives any maximum of the density on a bond between two like atoms of a non-metal or metalloid to those atoms.", "Electrons between the atoms, as in an electride, count as an atom's unless the density has a maximum there.", "The values leave out spin–orbit coupling.", "The remaining notes are on the crystal's structure and ground state.", "r²SCAN binds trivalent Yb too weakly, by about 0.6 eV for each Yb atom beyond its usual error, and divalent YbCl₂ by 0.4, in our tests against measurement. It also puts Yb's filled 4f levels too high, which narrows the gap of a compound of divalent Yb or closes it."], "caution": "The crystal's structure or ground state is in some doubt; see the notes after the results.", "structure": {"cell": {"a": 7.464}, "sites": [["Yb", "4a", 0, 0, 0], ["B", "48i", 0.5, 0.1688, 0.1688]], "relaxed_in": "r²SCAN", "starting_structure": "a measured one from the Crystallography Open Database"}, "values": {"mean_charges_e": {"Yb": 1.65, "B": -0.14}, "mean_basin_volumes_Å3": {"Yb": 12.4, "B": 7.6}}, "ground_state": {"method": "r²SCAN", "program": "our DFT code", "energy_above_hull_meV_per_atom": 33, "magnetic_order": "antiferromagnetic"}, "notes_on_the_results": {"notes": ["The remaining notes are on the crystal's structure and ground state.", "DFT often gives a metal weak moments that the real one lacks, so this one's may not be real.", "Spin–orbit coupling takes the ground state's largest spin moment from 0.26 to 0.14 μB."]}, "run_times": {"this_property": ["Our DFT code, r²SCAN single point with Bader charges (26 atoms, 512 k-points, spin-polarised): 33 s on 16 vCPUs (AMD EPYC)."]}}